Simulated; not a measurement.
{"formula": "Y6RhP2Se3", "space_group": "C2/m", "property": "relaxed structure and formation energy", "method": {"name": "r²SCAN", "program": "dft", "known_error": "On compounds other than oxides and halides in our tests, it missed measured formation enthalpies by 0.06 eV per atom and volumes by 1.6% on average. Its competing phases and elements may have used any of our builds. Put on one zero, their energies agreed within 0.13 meV per atom in nine of ten, but about one magnetic run in fifty ended in another state."}, "notes": ["A learned potential took the relaxation's first steps, and DFT finished it. No distortion of lower symmetry was looked for, except any that an order of spins or orbitals brings, so the crystal may be unstable against one.", "The hull is built from a list of measured and predicted phases of these elements, in the same method. Most of those were relaxed by a learned potential and then loosely by DFT, which in a few left the potential's cell as it was.", "In our tests the cohesive energies of 22 transition metals missed by 0.4 eV per atom on average, and a compound carries its elements' errors in proportion.", "The states at the Fermi level are averaged over about 0.1 eV.", "A label such as Y1 counts that element's sites, in the structure's order.", "Our list of phases has no other structure of this formula, so none was compared."], "values": {"formation_energy_eV_per_atom": -1.809, "energy_above_hull_meV_per_atom": 44, "cohesive_energy_eV_per_atom": 5.52, "band_gap_eV": 0.0, "states_at_fermi_level_per_eV_per_atom": 0.47, "unenhanced_sommerfeld_coefficient_mJ_per_K2_per_mol_of_atoms": 1.11, "density_g_per_cm3": 5.47, "volume_Å3_per_atom": 23.65, "magnetic_order": "none", "dimensions_of_bonding": 3, "is_polar": false, "nearest_neighbours_Å": {"Y–Rh": 2.76, "Y–P": 2.78, "Y–Se": 2.93}, "neighbours": {"Y1": "1 Rh at 2.76 Å, 2 P at 2.81 Å and 3 Se (1 at 2.93 and 2 at 2.97 Å)", "Y2": "3 P at 2.78 Å and 3 Se (2 at 2.94 and 1 at 2.96 Å) [YP₃Se₃ octahedron, angles 86 to 93°]", "Y3": "2 Rh at 2.79 Å, 1 P at 2.81 Å and 3 Se (2 at 2.96 and 1 at 2.98 Å)", "Rh": "6 Y (2 at 2.76 and 4 at 2.79 Å) [octahedron]", "P": "6 Y (3 at 2.78 and 3 at 2.81 Å)", "Se1 and Se2": "6 Y at 2.93 to 2.98 Å"}, "shortest_distances_of_other_pairs_Å": {"Y–Y": 3.84}, "lowest_mixture_of_other_formulas": [{"formula": "Y2PSe", "space_group": "R-3m", "share_of_atoms": 0.667, "formation_energy_eV_per_atom": -2.048, "structure_is_by_analogy": true}, {"formula": "Y6RhSe5", "space_group": "C2/m", "share_of_atoms": 0.2, "formation_energy_eV_per_atom": -1.855, "structure_is_from": "Alexandria"}, {"formula": "YRh", "space_group": "Pm-3m", "share_of_atoms": 0.133, "formation_energy_eV_per_atom": -0.874, "structure_is_from": "the Materials Project"}], "energy_above_that_mixture_meV_per_atom": 44}, "structure": {"cell": {"a": 17.749, "b": 4.021, "c": 8.202, "beta": 104.12}, "sites": [["Y", "4i", 0.1603, 0, 0.0935], ["Y", "4i", 0.1716, 0, 0.5721], ["Y", "4i", 0.4966, 0, 0.7628], ["Rh", "2a", 0, 0, 0], ["P", "4i", 0.3332, 0, 0.6647], ["Se", "2c", 0, 0, 0.5], ["Se", "4i", 0.3305, 0, 0.168]], "relaxed_in": "r²SCAN", "before_relaxation": {"source": "a calculated one from the Alexandria database", "space_group": "C2/m", "cell": {"a": 17.803, "b": 4.025, "c": 8.23, "beta": 104.05}, "sites": [["Y", "4i", 0.1617, 0, 0.0949], ["Y", "4i", 0.1717, 0, 0.5718], ["Y", "4i", 0.4958, 0, 0.7606], ["Rh", "2a", 0, 0, 0], ["P", "4i", 0.3331, 0, 0.6647], ["Se", "2c", 0, 0, 0.5], ["Se", "4i", 0.3312, 0, 0.1681]]}}, "notes_on_the_results": {"notes": ["Through its 2 P and 3 Se, Y1 shares edges with 8 Y, and corners with 9 Y (Y–P/Se–Y 84 to 179°). Through its 3 P and 3 Se, Y2 shares edges with 12 Y, and corners with 6 Y (Y–P/Se–Y 178 to 180°). Through its 1 P and 3 Se, Y3 shares edges with 5 Y, and corners with 10 Y (Y–P/Se–Y 84 to 180°). That count leaves out Rh.", "The formation energy is relative to hcp Y (ferromagnetic in r²SCAN, unlike the real metal; the moments lower that metal by about 40 meV per Y atom), fcc Rh, black P (measured enthalpies usually start from red P or else from white P, which lies higher) and trigonal Se.", "No lower state came from starting with parallel or opposed spins."]}, "run_times": {"relaxation_and_ground_state": ["The learned potential PET-MAD, first guess at the structure, which DFT may not use (12 atoms): 26 s on 4 vCPUs (Intel Xeon).", "r²SCAN single point, 4 runs (12 atoms): from 27 s (135 k-points, light settings) to 47 s (36 k-points, spin-polarised) on 4 vCPUs (Intel Xeon), summing to 2.4 min.", "r²SCAN single point, 9 runs: from 8 s (12 atoms, 135 k-points, spin-polarised, light settings) to 51 s (24 atoms, 72 k-points, spin-polarised, light settings) on 16 vCPUs, summing to 3.0 min.", "r²SCAN relaxation (12 atoms, 135 k-points, 5 steps): 15 s on 16 vCPUs (AMD EPYC).", "r²SCAN single point with band energies (12 atoms, 160 k-points, bands at 225 k-points): 11 s on 16 vCPUs (AMD EPYC).", "Together these used 67 vCPU-minutes."]}}